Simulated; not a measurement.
{"material": "amorphous Ta₆₅Ga₃₅ oxide", "nominal_atomic_percent": {"Ga": 11.11, "O": 68.25, "Ta": 20.63}, "how_its_cells_were_made": "The learned potential PET-MAD-S 1.6 cooled 6 melts of about 101 atoms (starting temperature 3900 to 4500 K) at 85 to 98 K/ps, with its pressure corrected to DFT's, to 45% of their starting temperature, and then to 300 K in a few ps. VASP, in r²SCAN+rVV10 without spin, then relaxed each glass's atoms and volume at 0 K. Springs kept the hot anions from pairing. So fast a quench leaves more disorder than a real glass has, and the composition may really crystallise or unmix.", "cells": 6, "density": {"method": "The volume that VASP's r²SCAN+rVV10 gave after the learned potential's quench.", "known_error": "It was 4% from the measured density (root mean square) in 45 oxide glasses and dense films.", "g_per_cm3": 6.55}, "thermal_conductivity": {"method": "Calculated by the harmonic theory of Allen and Feldman, in r²SCAN+rVV10 without spin, by our plane-wave PAW DFT code. That relaxed each cell's atoms again at its volume, to 0.003 eV/Å, and found its force constants by perturbation theory, at 500 eV and Γ. They were interpolated to 4×4×4 wavevectors, with the long-ranged forces of the Born charges. A mode's diffusivity sums its couplings to the others by the heat flux, and we gave that sum's delta function a Gaussian's standard deviation of 1 to 1.1 meV, which is four spacings of the lower half of the modes. The modes have Bose–Einstein statistics, and the structure is frozen at every temperature. Anharmonicity, the long free paths of sound waves, any electrons' heat and a film's interfaces are left out.", "known_error": "It usually reads low, and it failed its check on films. For about 55 bulk oxide glasses at room temperature, it gave a median 0.8 of the measured value, and 0.65 to 1.1 for eight in ten. About a quarter of those were measured as diffusivities, which we multiplied by our own heat capacities. For 19 oxide and nitride films the median was 0.8 too, but that range was 0.5 to 1.6, and it predicted the changes between one laboratory's films no better than assuming none. In–Zn and In–Ga–Zn oxides read 0.45 to 0.75, and no oxide of Hf or Zr could be checked. Other temperatures are nearly unchecked, and the cold values can be much lower still, as Si₃N₄'s was at 100 K.", "numerical_tests": "In tests on three to fourteen oxide cells each, other k-points, a higher cutoff or HSE06 moved the value at 300 K by under 2%. Twice the atoms moved Al₂O₃'s by 2%, and SiO₂'s by −1 ± 8%. VASP's force constants, with our own sum, agreed within 3% in two cells.", "at_300_k_w_per_m_k": 0.637, "its_standard_error_over_the_cells": 0.01, "by_cell_at_300_k_w_per_m_k": {"1": 0.635, "2": 0.624, "3": 0.667, "4": 0.6, "5": 0.662, "6": 0.635}, "thermal_diffusivity_at_300_k_mm2_per_s": 0.296, "by_temperature_w_per_m_k": {"100 K": 0.349, "150 K": 0.459, "200 K": 0.536, "250 K": 0.594, "300 K": 0.637, "400 K": 0.695, "500 K": 0.73, "600 K": 0.752}}, "minimum_thermal_conductivity": {"method": "Cahill and Pohl's formula, for comparison, with the speeds of sound from Voigt's averages of VASP's r²SCAN+rVV10 elastic constants. For those a learned potential proposed how the ions follow a strain.", "known_error": "For about 75 oxides and nitrides, the value at 300 K was a median 1.0 times the measured one, and 0.7 to 1.6 for eight in ten. Such cells' Young's moduli average about a fifth under the measured ones, so the speeds are probably a tenth low.", "longitudinal_and_transverse_speeds_km_per_s": [4.0, 2.2], "at_300_k_w_per_m_k": 0.74, "at_high_temperature_w_per_m_k": 0.8}, "thermodynamics": {"method": "Our harmonic sums over the same r²SCAN+rVV10 modes of our DFT code, at constant volume.", "known_error": "They weren't checked against measurements. They leave out anharmonicity, expansion, the glass transition and the configurational entropy.", "heat_capacity_j_per_g_k": {"100 K": 0.145, "150 K": 0.21, "200 K": 0.261, "250 K": 0.299, "300 K": 0.328, "400 K": 0.367, "500 K": 0.391, "600 K": 0.405}, "vibrational_entropy_at_300_k_j_per_k_and_mole_of_atoms": 20.5, "zero_point_energy_mev_per_atom": 71.8}, "vibrations": {"method": "Our sums over the same harmonic r²SCAN+rVV10 modes and Allen–Feldman diffusivities of our DFT code, with the cells pooled. A participation ratio is 1 where all atoms share a mode's energy equally.", "known_error": "They weren't checked against measurements. In four cells of various glasses, VASP's wavenumbers agreed within about 5 cm⁻¹ (root mean square). So small a cell describes the lowest band poorly, and overstates a localised mode's participation ratio.", "columns": ["per cent of the modes", "their mean diffusivity in mm²/s", "per cent of the conductivity at 300 K", "their mean participation ratio at Γ", "per cent of the infrared intensity at Γ, by the Born charges of every cell"], "by_wavenumber_per_cm": {"0 to 100": [11.2, 0.501, 25.5, 0.26, 0.7], "100 to 200": [18.3, 0.333, 26.7, 0.37, 3.5], "200 to 300": [16.9, 0.282, 19.4, 0.39, 10.5], "300 to 400": [12.7, 0.23, 10.7, 0.33, 11.7], "400 to 500": [11.3, 0.157, 5.7, 0.23, 11.5], "500 to 600": [7.6, 0.154, 3.1, 0.14, 16.1], "600 to 700": [6.7, 0.224, 3.2, 0.17, 20.2], "700 to 800": [6.0, 0.282, 3.0, 0.18, 15.9], "800 to 900": [4.3, 0.33, 1.9, 0.18, 6.3], "900 to 1000": [4.2, 0.191, 0.9, 0.12, 3.0], "1000 to 1100": [0.7, 0.043, 0.0, 0.06, 0.4]}}, "dielectric_response": {"method": "Perturbation theory in r²SCAN+rVV10 by our DFT code, on a shifted 2×2×2 mesh, with the ions' part from the harmonic modes at Γ. One soft mode can dominate that part in a cell, so these are medians over every cell.", "known_error": "These weren't themselves checked against measurements. In 356 oxide cells both constants were a median 2% above those of a method in VASP, whose static constant erred by about 25% against measured oxides. That one was 1.6 to 1.8 times too high for five of nine films with much La or Zr, and only 0.4 to 0.6 of the four highest measured constants, those of Nb₂O₅, SrTa₂O₆, LaLuO₃ and a bismuth borate.", "electronic_dielectric_constant": 3.76, "static_dielectric_constant": 14.8, "mean_born_charges_e": {"Ga": 3.26, "O": -2.27, "Ta": 5.74}}, "run_times": ["r²SCAN+rVV10 relaxation, perturbation theory with a field and Allen–Feldman sums in our DFT code, 6 runs (100 to 101 atoms): 586 to 854 s each on 16 vCPUs (AMD EPYC)."]}